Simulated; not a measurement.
{"material": "amorphous Si₅₄B₄₆ at 2.267 g/cm³", "family": "covalent amorphous films", "design": {"base": "B", "second": "Si", "second_percent": 54, "third": null, "third_percent": 0, "fourth": null, "fourth_percent": 0, "packing": 96}, "nominal_atomic_percent": {"B": 46.0, "Si": 54.0}, "method": "One cell of this glass, which learned potentials quenched from the melt and DFT then relaxed. One cell's values scatter about the glass's. Springs hindered gas molecules from forming while it was hot, and where there is Si they also hinder any O from bonding to C or H. The density is an input. So fast a quench leaves far more dangling bonds than a real film has, and the composition may really crystallise or unmix. VASP then calculated the cells in r²SCAN+rVV10 at one k-point, without spin. A cell counts as relaxed if no force is over 0.15 eV/Å. A learned potential proposes how the ions follow a strain or a field, and directions in which it slides are pinned. That can leave one cell's modulus a fifth too high. The moduli are Voigt's averages, an upper bound. Neighbours are counted within 0.4 Å of the sum of their covalent radii but not across four-membered rings, and their means are over the atoms other than hydrogen. The mean bond length averages each kind of bond's median, and leaves out bonds to hydrogen. The formation energy is from the elements' crystals and molecules, whose runs had their own cutoff and k-meshes, with no correction. The electrons' responses are plain r²SCAN's. The spectrum is of independent electrons on a finer mesh, with the empty bands raised by HSE06's shift. The index is at 633 nm, from ε∞ in a finite field, with that spectrum's dispersion. A defect's absorption can pull a cell's index below √ε∞.", "check_against_measurements": {"summary": "Against measurements on deposited films, at their measured densities, this method's mean error, and its root-mean-square error in a change, were: Young's modulus 15% high and 31% (9 cases, and 4 with no value); index 31% high and 76% (10 cases, and 7 with no value); dielectric constant κ 4% low and 23% (13 cases, and 1 with no value). Over amorphous materials of all sorts, they were 1% high and 2% for 50 bond lengths, and 1% high and 13% for 53 coordination numbers. The index did no better than predicting no change. No formation energy or thermal conductivity was compared.", "properties": {"Young's modulus": {"bar": "missed, with an error in a change of 31%, against a bar of 22% and 143% for predicting no change", "least_change_taken_as_resolved": "37%"}, "dielectric constant κ": {"bar": "missed, with an error in a change of 23%, against a bar of 15% and 40% for predicting no change", "least_change_taken_as_resolved": "27%"}, "mean bond length": {"bar": "missed, with an error in a change of 2.7% among films, against a bar of 2% and 22% for predicting no change", "least_change_taken_as_resolved": "4%"}, "mean coordination number": {"bar": "missed, with an error in a change of 13% (15% among films), against a bar of 10% and 69% for predicting no change", "least_change_taken_as_resolved": "17%"}}, "failed": {"refractive index": "an error in a change of 76%, against a bar of 3.5% and 18% for predicting no change"}}, "atoms_in_the_cell": {"B": 46, "Si": 54}, "density_g_per_cm3": 2.267, "youngs_modulus_gpa": 142.365, "mean_coordination": 4.74, "mean_bond_length_angstrom": 2.067, "formation_energy_ev_per_atom": 0.304, "pressure_gpa": -3.993, "bulk_modulus_gpa": 84.598, "shear_modulus_gpa": 58.369, "hse06_gap_between_levels_at_gamma_ev": 0.327, "failures": ["It gave no response to a field. Its gap in r²SCAN is under 0.25 eV, which is too narrow for a finite field."], "structure_from_the_learned_potential": {"cubic_cell_side_angstrom": 11.383, "positions_angstrom": {"B": [[4.408, 2.369, 1.087], [3.331, 0.225, 9.007], [2.718, 2.781, 3.712], [5.727, 8.355, 6.178], [10.35, 0.932, 6.306], [8.297, 3.642, 5.481], [2.925, 11.371, 7.344], [1.234, 3.724, 3.443], [1.278, 2.109, 2.769], [6.084, 1.029, 7.532], [7.38, 9.622, 8.812], [9.833, 0.437, 7.919], [0.454, 8.321, 4.372], [6.372, 9.059, 4.707], [1.618, 10.785, 6.467], [3.393, 5.536, 2.17], [10.69, 1.315, 9.208], [0.661, 3.547, 1.81], [4.162, 7.02, 2.692], [4.607, 11.186, 7.84], [2.758, 4.513, 3.445], [6.756, 4.473, 5.147], [3.561, 1.932, 9.294], [6.053, 0.945, 10.356], [8.328, 5.301, 4.834], [0.275, 2.199, 6.312], [6.91, 2.764, 4.683], [4.997, 1.036, 9.041], [8.68, 5.2, 3.139], [7.356, 4.368, 2.293], [0.811, 2.182, 8.057], [5.693, 1.525, 0.511], [6.986, 5.507, 3.688], [10.469, 2.086, 7.656], [6.158, 3.898, 3.531], [1.511, 5.076, 2.218], [9.515, 4.061, 4.282], [8.593, 2.518, 4.124], [0.625, 5.759, 6.154], [5.826, 11.223, 0.24], [2.256, 1.35, 8.315], [1.875, 1.281, 6.583], [8.89, 3.5, 2.662], [7.319, 2.643, 2.936], [1.112, 6.851, 4.879], [0.558, 0.542, 5.652]], "Si": [[5.637, 1.422, 5.591], [6.85, 2.946, 8.214], [11.016, 10.416, 6.936], [7.167, 2.719, 10.551], [2.661, 5.158, 0.292], [10.094, 8.779, 5.383], [2.654, 6.699, 9.751], [9.483, 11.177, 0.271], [2.204, 10.389, 10.235], [3.36, 10.51, 3.336], [2.342, 6.268, 7.279], [3.372, 2.324, 5.564], [6.65, 7.056, 10.926], [7.831, 11.35, 7.988], [8.029, 7.785, 9.16], [10.391, 5.664, 7.473], [6.865, 6.962, 7.205], [3.155, 1.28, 2.286], [2.22, 9.358, 5.182], [0.373, 6.841, 2.629], [9.457, 2.017, 10.807], [8.303, 9.983, 4.397], [3.081, 2.924, 11.023], [7.286, 4.863, 0.278], [9.079, 3.54, 7.381], [0.829, 9.808, 2.999], [4.426, 3.692, 2.579], [1.262, 1.927, 0.687], [4.695, 8.035, 9.896], [5.933, 4.778, 6.994], [6.639, 0.692, 2.22], [10.263, 6.905, 9.531], [5.542, 9.374, 7.985], [3.457, 8.685, 1.859], [0.074, 3.963, 5.089], [5.577, 10.898, 4.114], [9.462, 6.662, 2.027], [9.595, 5.517, 11.382], [6.111, 7.375, 3.312], [8.233, 10.302, 2.031], [7.553, 8.081, 1.539], [0.958, 8.251, 10.182], [8.937, 6.795, 6.07], [0.196, 0.586, 3.657], [3.785, 7.76, 6.029], [2.359, 3.405, 8.607], [10.197, 3.508, 1.088], [1.214, 8.421, 1.155], [4.286, 9.844, 0.013], [0.222, 0.268, 10.714], [3.026, 6.296, 4.266], [9.365, 0.751, 4.583], [3.624, 4.36, 6.845], [7.481, 10.767, 10.426]]}}, "structure_relaxed_by_dft": {"cubic_cell_side_angstrom": 11.383, "positions_angstrom": {"B": [[4.342, 2.359, 1.075], [3.383, 0.267, 8.975], [2.716, 2.787, 3.749], [5.803, 8.325, 6.149], [10.336, 0.921, 6.308], [8.281, 3.639, 5.474], [2.934, 0.051, 7.322], [1.236, 3.758, 3.476], [1.255, 2.142, 2.813], [6.116, 1.028, 7.548], [7.395, 9.604, 8.736], [9.855, 0.401, 7.93], [0.492, 8.353, 4.376], [6.405, 9.129, 4.727], [1.62, 10.791, 6.455], [3.429, 5.555, 2.164], [10.75, 1.337, 9.2], [0.682, 3.583, 1.8], [4.202, 7.039, 2.698], [4.645, 11.181, 7.873], [2.78, 4.535, 3.458], [6.735, 4.476, 5.12], [3.567, 1.971, 9.269], [6.04, 0.968, 10.415], [8.334, 5.287, 4.808], [0.263, 2.201, 6.341], [6.886, 2.758, 4.668], [5.016, 1.049, 9.065], [8.686, 5.178, 3.116], [7.36, 4.349, 2.27], [0.755, 2.192, 8.116], [5.635, 1.478, 0.578], [6.986, 5.495, 3.667], [10.422, 2.064, 7.649], [6.15, 3.892, 3.505], [1.522, 5.09, 2.241], [9.505, 4.039, 4.268], [8.571, 2.497, 4.121], [0.606, 5.8, 6.108], [5.84, 11.199, 0.282], [2.244, 1.381, 8.364], [1.816, 1.245, 6.615], [8.886, 3.467, 2.658], [7.308, 2.637, 2.915], [1.131, 6.851, 4.861], [0.55, 0.543, 5.634]], "Si": [[5.637, 1.419, 5.611], [6.831, 2.939, 8.187], [11.047, 10.402, 6.968], [7.184, 2.73, 10.495], [2.656, 5.2, 0.278], [10.137, 8.793, 5.363], [2.657, 6.736, 9.741], [9.44, 11.148, 0.242], [2.198, 10.38, 10.162], [3.349, 10.532, 3.335], [2.345, 6.338, 7.242], [3.394, 2.332, 5.626], [6.65, 7.03, 10.934], [7.871, 11.328, 7.928], [8.06, 7.774, 9.187], [10.377, 5.603, 7.49], [6.96, 6.972, 7.207], [3.096, 1.27, 2.299], [2.26, 9.405, 5.17], [0.406, 6.874, 2.635], [9.452, 1.997, 10.781], [8.336, 9.945, 4.377], [2.999, 2.942, 11.054], [7.255, 4.828, 0.258], [9.036, 3.515, 7.368], [0.84, 9.841, 2.968], [4.411, 3.677, 2.582], [1.203, 1.891, 0.704], [4.706, 8.022, 9.908], [5.93, 4.812, 6.989], [6.605, 0.645, 2.258], [10.283, 6.864, 9.541], [5.501, 9.345, 8.015], [3.471, 8.69, 1.852], [0.03, 3.938, 5.095], [5.535, 10.896, 4.148], [9.507, 6.644, 2.032], [9.574, 5.494, 11.38], [6.136, 7.37, 3.334], [8.243, 10.235, 2.01], [7.561, 8.042, 1.542], [0.943, 8.256, 10.18], [8.986, 6.806, 6.0], [0.149, 0.593, 3.649], [3.836, 7.856, 6.025], [2.296, 3.444, 8.683], [10.197, 3.48, 1.081], [1.225, 8.457, 1.14], [4.302, 9.81, 0.016], [0.219, 0.231, 10.708], [3.076, 6.339, 4.277], [9.328, 0.739, 4.593], [3.605, 4.349, 6.933], [7.465, 10.75, 10.381]]}}, "run_times": ["melt and quenches on learned NEPs in LAMMPS, and an anneal on PET-MAD-S 1.6, 6 runs (100 atoms): 2,194 to 4,531 s each on 4 vCPUs (AMD EPYC, Intel Xeon).", "r²SCAN+rVV10 relaxation in VASP, 6 runs (100 atoms): 319 to 871 s each on 16 vCPUs (AMD EPYC, Intel Xeon).", "r²SCAN response to a field in VASP, with no result, 3 runs: 39 to 54 s each on 16 vCPUs (AMD EPYC, Intel Xeon).", "r²SCAN+rVV10 elastic constants in VASP, 6 runs (100 atoms): 568 to 1,087 s each on 16 vCPUs (AMD EPYC).", "HSE06 levels in VASP, 4 runs (100 atoms): 44 to 87 s each on 16 vCPUs (AMD EPYC, Intel Xeon).", "r²SCAN optical spectrum in VASP, 4 runs (100 atoms): 339 to 391 s each on 16 vCPUs (AMD EPYC).", "r²SCAN response to a field in VASP (100 atoms): 1,784 s on 16 vCPUs (AMD EPYC).", "r²SCAN+rVV10 force constants in VASP (100 atoms): 391 s on 16 vCPUs (AMD EPYC)."]}